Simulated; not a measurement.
{"formula": "YTaN2", "space_group": "R-3m", "property": "orbital make-up of the electronic states", "method": {"name": "r²SCAN, with Löwdin's projections of the states", "program": "our DFT code", "known_error": "In our tests on 61 crystals, our DFT code and VASP agreed within 0.05 eV on a centre and 1 point on a share nine times in ten, but another choice of orbitals often changes a share by 10 to 60% of itself, and typically moves a centre by 0.1 eV, or by 0.3 for an early metal's d and 0.7 for a metal's p."}, "notes": ["Our DFT code projects the states on free atoms' orbitals, made orthogonal by Löwdin's method, and our own script averages over energy, so counts and shares are approximate.", "A shell's centre is the mean energy of the middle 80% of its filled states, over all its element's atoms, and its marks are the means around their 10% and 90% points. Its count includes its share of the bonds, so a formally empty shell has one too.", "What a shell has below the lowest energy that is counted, as in the 2s bands of N, O and F, is left out, so its count can be short.", "Energies are from the Fermi level, and states are counted down to −12 eV. A shell may have gaps between its marks, so its centre is a mean and needn't be a level. Weight in a distant band can pull a mark far out, and the centre too.", "Densities of states are of both spins, and are converged to about 5%, except beside narrow peaks and in dips. Those at the Fermi level are averaged over about 0.1 eV, so beside a steep edge they take in its tail.", "The rest of the states lies in shells that aren't named, such as most elements' outer s, or in no orbital, as between the atoms. Most metals' empty p shells aren't projected on, so their neighbours' counts and shares take in part of that weight.", "The d shell of Y is wide enough to take in part of the neighbours' states, so its weight in the filled states and at the Fermi level can be too high.", "These states are calculated without spin–orbit coupling, which would split Ta 5d."], "caution": "The crystal's structure or ground state is in some doubt; see the notes after the results.", "values": {"filled_shells": {"Y 4d": {"electrons_per_atom": 1.7, "centre_eV": -4.29, "lower_mark_eV": -7.0, "upper_mark_eV": -0.7}, "Ta 5d": {"electrons_per_atom": 3.1, "centre_eV": -4.39, "lower_mark_eV": -7.1, "upper_mark_eV": -0.4}, "N 2p": {"electrons_per_atom": 4.1, "centre_eV": -5.41, "lower_mark_eV": -7.1, "upper_mark_eV": -3.6}}, "states_at_the_fermi_level_per_eV_per_atom": 0.32, "mean_states_per_eV_per_atom_in_ranges_from_the_fermi_level": {"−1.5 to 0 eV": 0.25, "−0.3 to 0 eV": 0.31, "0 to 0.3 eV": 0.33, "0 to 1.5 eV": 0.36}, "shares_at_the_fermi_level_percent": {"Ta 5d": 63, "Y 4d": 18, "N 2p": 15, "the rest": 4}, "states_at_the_fermi_level_per_eV_per_atom_of_its_element": {"Y 4d": 0.23, "Ta 5d": 0.81, "N 2p": 0.1}}, "structure": {"cell": {"a": 3.235, "c": 16.092}, "sites": [["Y", "3a", 0, 0, 0], ["Ta", "3b", 0, 0, 0.5], ["N", "6c", 0, 0, 0.2401]], "relaxed_in": "r²SCAN", "starting_structure": "a calculated one from the Alexandria database"}, "ground_state": {"method": "r²SCAN", "program": "our DFT code", "energy_above_hull_meV_per_atom": 110, "magnetic_order": "none"}, "notes_on_the_results": {"notes": ["Within 1.5 eV of the Fermi level the density of states, per eV and atom and averaged over about 0.1 eV, is highest (0.48) at +1.35 eV. Within 1.5 eV of the Fermi level it is lowest (0.16) at the lower end of that range.", "The remaining notes are on the crystal's structure and ground state.", "Another structure of this formula, one built by analogy with a form of ScTaN₂, in space group P6_3/mmc, lies 86 meV per atom below the crystal."]}, "run_times": {"this_property": ["Our DFT code, r²SCAN single point with density of states (4 atoms, 13×13×13 k-mesh, 24×24×24 k-mesh for the density of states): 12 s on 16 vCPUs (AMD EPYC)."]}}